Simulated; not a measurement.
{"formula": "Ti8Al4CN3", "space_group": "P-3m1", "property": "relaxed structure and formation energy", "method": {"name": "r²SCAN", "program": "dft", "known_error": "On alloys and other crystals with few anions or none in our tests, it missed measured formation enthalpies by 0.05 eV per atom and volumes by 1.5% on average. Its competing phases and elements may have used any of our builds. Put on one zero, their energies agreed within 0.13 meV per atom in nine of ten, but about one magnetic run in fifty ended in another state."}, "notes": ["A learned potential took the relaxation's first steps, and DFT finished it. No distortion of lower symmetry was looked for, except any that an order of spins or orbitals brings, so the crystal may be unstable against one.", "The hull is built from a list of measured and predicted phases of these elements, in the same method. Most of those were relaxed by a learned potential and then loosely by DFT, which in a few left the potential's cell as it was.", "In our tests the cohesive energies of 22 transition metals missed by 0.4 eV per atom on average, and a compound carries its elements' errors in proportion.", "The states at the Fermi level are averaged over about 0.1 eV.", "A label such as Ti1 counts that element's sites, in the structure's order.", "The formation energy is relative to ω-Ti (lower in r²SCAN than its usual form), fcc Al, graphite and N₂ molecules.", "Our list of phases has no other structure of this formula, so none was compared.", "The relaxed crystal is itself among the listed phases, one from the Materials Project."], "structure": {"cell": {"a": 2.997, "c": 27.257}, "sites": [["Ti", "2d", "1/3", "2/3", 0.0428], ["Ti", "2d", "1/3", "2/3", 0.2089], ["Ti", "2d", "1/3", "2/3", 0.5425], ["Ti", "2d", "1/3", "2/3", 0.7062], ["Al", "2d", "1/3", "2/3", 0.3758], ["Al", "2d", "1/3", "2/3", 0.8734], ["C", "1a", 0, 0, 0], ["N", "1b", 0, 0, 0.5], ["N", "2c", 0, 0, 0.2512]], "relaxed_in": "r²SCAN", "before_relaxation": {"source": "a calculated one from the Materials Project", "space_group": "P-3m1", "cell": {"a": 3.017, "c": 27.312}, "sites": [["Ti", "2d", "1/3", "2/3", 0.0426], ["Ti", "2d", "1/3", "2/3", 0.208], ["Ti", "2d", "1/3", "2/3", 0.5425], ["Ti", "2d", "1/3", "2/3", 0.7074], ["Al", "2d", "1/3", "2/3", 0.375], ["Al", "2d", "1/3", "2/3", 0.8743], ["C", "1a", 0, 0, 0], ["N", "1b", 0, 0, 0.5], ["N", "2c", 0, 0, 0.25]]}}, "values": {"formation_energy_eV_per_atom": -1.161, "energy_above_hull_meV_per_atom": 3, "cohesive_energy_eV_per_atom": 5.78, "band_gap_eV": 0.0, "states_at_fermi_level_per_eV_per_atom": 0.45, "unenhanced_sommerfeld_coefficient_mJ_per_K2_per_mol_of_atoms": 1.06, "density_g_per_cm3": 4.27, "volume_Å3_per_atom": 13.26, "magnetic_order": "none", "dimensions_of_bonding": 3, "is_polar": false, "nearest_neighbours_Å": {"Ti–N": 2.08, "Ti–C": 2.09, "Ti–Al": 2.82}, "neighbours": {"Ti1": "3 C at 2.09 Å, 3 Al at 2.87 Å and 9 Ti (3 at 2.90 and 6 at 3.00 Å)", "Ti2, Ti3 and Ti4": "3 N at 2.08 Å, 3 Al at 2.82 to 2.83 Å and 9 Ti at 2.89 to 3.00 Å", "Al1": "6 Ti at 2.82 Å and 6 Al at 3.00 Å [anticuboctahedron]", "Al2": "6 Ti (3 at 2.83 and 3 at 2.87 Å) and 6 Al at 3.00 Å [anticuboctahedron]", "C": "6 Ti at 2.09 Å [CTi₆ octahedron]", "N1 and N2": "6 Ti at 2.08 Å [NTi₆ octahedron]"}, "lowest_mixture_of_other_formulas": [{"formula": "Ti2AlN", "space_group": "P6_3/mmc", "share_of_atoms": 0.75, "formation_energy_eV_per_atom": -1.288, "structure_is_from": "the Materials Project"}, {"formula": "Ti2AlC", "space_group": "P6_3/mmc", "share_of_atoms": 0.25, "formation_energy_eV_per_atom": -0.792, "structure_is_from": "the Materials Project"}], "energy_above_that_mixture_meV_per_atom": 3}, "notes_on_the_results": {"notes": ["Through its 3 C, Ti1 shares edges with 3 Ti, and corners with 9 Ti (Ti–C–Ti 92 to 180°). Through their 3 N, Ti2 to Ti4 each share edges with 3 Ti, and corners with 9 Ti (Ti–N–Ti 92 to 180°). That count leaves out Al.", "No lower state came from starting with parallel or opposed spins."]}, "run_times": {"relaxation_and_ground_state": ["The learned potential PET-MAD, first guess at the structure, which DFT may not use (16 atoms): 13 s on 4 vCPUs (Intel Xeon).", "r²SCAN single point, 10 runs (16 atoms): from 6 s (144 k-points, light settings) to 22 s (144 k-points, spin-polarised, light settings) on 4 vCPUs (AMD EPYC), summing to 2.6 min.", "r²SCAN single point, 2 runs: 9 s (16 atoms, 576 k-points) and 24 s (32 atoms, 72 k-points, spin-polarised, light settings) on 16 vCPUs (AMD EPYC).", "r²SCAN relaxation (16 atoms, 225 k-points, 6 steps): 9 s on 16 vCPUs (AMD EPYC).", "r²SCAN single point with band energies (16 atoms, 338 k-points, bands at 122 k-points): 14 s on 16 vCPUs (AMD EPYC).", "Together these used 26 vCPU-minutes."]}}